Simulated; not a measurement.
{"formula": "HfS2", "space_group": "R-3m", "property": "large polarons", "method": {"name": "r²SCAN+rVV10, by Fröhlich's model and Feynman's solution of it, from the band masses, the Born charges and the vibrations at Γ, with the response to a field in r²SCAN", "program": "dft", "known_error": "In our tests on six simple semiconductors and halides, the electrons' coupling lay within 20% of the value that follows from measurements in five (listed by Devreese, arXiv:cond-mat/0004497) and was half of it in CuCl (whose measured phonon we took from memory), and holes, edges of d or f bands and compounds of Pb, Bi or Po weren't tested."}, "notes": ["Spin–orbit coupling is left out. Where the edge is made of the p, d or f levels of Hf, it can change a mass severalfold, and the other values change with the mass.", "Masses are in electron masses, at the polar phonons' energy from each band edge, and α is the Fröhlich coupling. The model leaves out short-range forces, which can trap a carrier whatever its α.", "Here k is in the reciprocal vectors of the cell that is given.", "The remaining notes are on the crystal's structure and ground state.", "The gap in r²SCAN+rVV10 is typically 20 to 30% too narrow, by our tests."], "caution": "Some of these results are doubtful; see the notes after them.", "values": {"electron_frohlich_coupling": 1.49, "electron_polaron_binding_meV": 54, "electron_polaron_mass_m_e": 0.79, "hole_frohlich_coupling": 1.81, "hole_polaron_binding_meV": 68, "hole_polaron_mass_m_e": 1.4, "mean_longitudinal_polar_phonon_meV": 36}, "structure": {"cell": {"a": 3.632, "c": 35.655}, "sites": [["Hf", "6c", 0, 0, 0.0824], ["S", "6c", 0, 0, 0.2106], ["S", "6c", 0, 0, 0.3755]], "relaxed_in": "r²SCAN+rVV10", "starting_structure": "a calculated one from the Alexandria database"}, "ground_state": {"method": "r²SCAN+rVV10", "program": "dft", "energy_above_hull_meV_per_atom": 0, "magnetic_order": "none"}, "notes_on_the_results": {"notes": ["ε∞ is 7.36 and ε₀ is 25.5, and 1/ε∞ − 1/ε₀, as a mean over directions, is 0.0912. The longitudinal polar modes that screen most lie between 29 and 40 meV.", "Electrons, at the zone-boundary point k = (0.5, 0, 0.5): the conductivity mass is 0.55, and α uses ⟨√m⟩² = 0.69. Summed over the polar modes, α is 1.49, and with a mean phonon of 35 meV the length √(ħ/2mω) is 12.5 Å. The polaron is bound by 53.5 meV, and its mass is 0.79. With the band's anisotropy, the coupling is taken to add to the polaron's mass as α = 1.91 would in a round band. By direction and band, the masses run from about 0.26 to 2.6 or more, so one mass stands for them only roughly.", "Holes, at a point near k = (0.06, 0.06, 0): the conductivity mass is 0.82, and α uses ⟨√m⟩² = 1.1. Summed over the polar modes, α is 1.81, and with a mean phonon of 36 meV the length √(ħ/2mω) is 9.9 Å. The polaron is bound by 67.5 meV, and its mass is 1.4. With the band's anisotropy, the coupling is taken to add to the polaron's mass as α = 2.52 would in a round band. By direction and band, the masses run from about 0.36 to 4.1 or more, so one mass stands for them only roughly.", "The lowest vibration at Γ, at 20 cm⁻¹, is too near zero to tell whether the crystal would distort.", "With so narrow a calculated gap, ε∞ and a light band's mass can be far off, and the polarons' values with them."]}, "run_times": {"this_property": ["r²SCAN+rVV10 finite-difference Γ-point phonons with their ground state (6 atoms, 128 k-points): 13 s on 16 vCPUs (AMD EPYC).", "r²SCAN DFPT permittivity and Born charges with their ground state (6 atoms, 128 k-points, 128-point k-mesh for the density and further k-points of its own for the field's response): 44 s on 4 vCPUs (AMD EPYC).", "r²SCAN+rVV10 single point with band energies, 3 runs (6 atoms, 100 k-points): from 5 s (bands at 1 k-point) to 10 s (bands at 98 k-points) on 4 vCPUs (AMD EPYC), summing to 21 s.", "r²SCAN+rVV10 single point with band energies (6 atoms, 100 k-points, bands at 197 k-points): 7 s on 16 vCPUs (Intel Xeon).", "Together these used 9.7 vCPU-minutes."]}}